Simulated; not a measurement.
{"formula": "Lu2Ti2O7", "space_group": "Fd-3m", "property": "effective masses", "method": {"name": "r²SCAN without spin–orbit coupling or phonons, as the bare bands' conductivity masses, averaged over each edge's carriers at 300 K", "program": "The DFT code and BoltzTraP2 26.3.1", "known_error": "In our tests against HSE06 with spin–orbit coupling, r²SCAN's mean masses were 8% off for the electrons of 12 semiconductors and 13% off for the holes of nine, which were mostly too light."}, "notes": ["The distance to the next band is the least at one k-point, among the states within 0.1 eV of the edge.", "r²SCAN puts lutetium's filled 4f level too high, so it may form the valence top here or mix into it, where a real crystal's doesn't.", "The remaining notes are on the crystal's structure and ground state.", "A real form can lie above another if it is made at high pressure or temperature. DFT can also misrank two forms, as r²SCAN puts rutile above anatase, and hcp Co above bcc.", "In a wide-gap oxide of Ti, V, Nb, Ta, Mo or W, the gap in r²SCAN is typically 0 to 15% below the measured edge of absorption, by our tests."], "structure": {"origin_choice": 2, "cell": {"a": 9.999}, "sites": [["Lu", "16c", 0, 0, 0], ["Ti", "16d", 0.5, 0.5, 0.5], ["O", "8a", 0.125, 0.125, 0.125], ["O", "48f", 0.4179, 0.125, 0.125]], "relaxed_in": "r²SCAN", "starting_structure": "a calculated one from the Materials Project"}, "values": {"electron_mass_mₑ": 1.4, "electron_density_of_states_mass_mₑ": 1.3, "effective_density_of_conduction_states_at_300_K_per_cm3": 3.5e+19, "conduction_bottom_at": "Γ", "distance_to_the_next_conduction_band_eV": 0.1, "hole_mass_mₑ": 1.4, "hole_density_of_states_mass_mₑ": 4.8, "effective_density_of_valence_states_at_300_K_per_cm3": 2.7e+20, "valence_top_at": "X", "distance_to_the_next_valence_band_eV": 0.0}, "ground_state": {"method": "r²SCAN", "program": "dft", "energy_above_hull_meV_per_atom": 19, "magnetic_order": "none"}, "notes_on_the_results": {"notes": ["Two bands meet at the valence top.", "The remaining notes are on the crystal's structure and ground state.", "The crystal lies 19 meV per atom above another structure of this formula, one built by analogy with a form of Tb₂Ti₂O₇, in space group P2_1."]}, "run_times": {"this_property": ["r²SCAN single point with band energies, 3 runs (22 atoms, 4×4×4 k-mesh): from 6 s (bands at 1 k-point) to 14 s (bands at 16 k-points) on 4 vCPUs (AMD EPYC), summing to 33 s.", "r²SCAN single point with band energies, 4 runs (22 atoms, 4×4×4 k-mesh): from 8 s (bands at 91 k-points) to 26 s (bands at 320 k-points) on 16 vCPUs (AMD EPYC), summing to 76 s.", "BoltzTraP2, band interpolation and Boltzmann transport (22 atoms, 10 bands, 270 irreducible k-points): 12 s on 4 vCPUs (AMD EPYC).", "Together these used 23 vCPU-minutes."]}}